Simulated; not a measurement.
{"material": "amorphous Co₇₅P₁₃Fe₁₂", "nominal_atomic_percent": {"Co": 75.0, "Fe": 12.0, "P": 13.0}, "how_its_cells_were_made": "The learned potential PET-OMat-S 1.0 cooled 4 melts of about 100 atoms (starting temperature 1700 to 1900 K) at 18 to 20 K/ps, with its pressure corrected to DFT's, to 45% of their starting temperature, and then to 300 K in a few ps. VASP, in r²SCAN at one k-point, with collinear spin from a ferromagnetic start, then relaxed each glass's atoms and volume at 0 K. So fast a quench leaves more disorder than a real glass has, and the composition may really crystallise or unmix.", "cell": "Number 1 of 4. One cell's values scatter about the glass's.", "atoms_in_the_cell": {"Co": 75, "Fe": 12, "P": 13}, "structure": {"method": "A learned potential's quench, relaxed in r²SCAN by VASP.", "cubic_cell_side_angstrom": 10.333, "positions_angstrom": {"Co": [[2.06, 8.35, 0.55], [5.4, 8.62, 8.13], [5.23, 4.83, 7.04], [5.64, 5.64, 4.81], [9.35, 7.72, 6.38], [6.22, 0.46, 0.42], [5.29, 10.17, 5.92], [7.51, 0.37, 2.73], [5.57, 9.0, 2.06], [9.9, 5.49, 2.57], [7.79, 5.3, 3.76], [3.06, 7.75, 8.86], [4.82, 7.94, 4.44], [4.37, 0.07, 3.71], [9.97, 3.22, 1.79], [5.73, 4.06, 3.05], [4.2, 1.88, 0.78], [6.95, 5.05, 9.11], [3.68, 5.63, 3.32], [0.2, 5.1, 0.3], [9.3, 5.71, 8.16], [0.06, 1.58, 5.71], [6.39, 7.88, 0.03], [1.36, 9.63, 8.98], [0.96, 5.96, 6.73], [7.81, 2.87, 2.82], [4.16, 7.07, 0.94], [3.41, 9.92, 7.66], [7.1, 3.58, 5.26], [3.78, 2.35, 3.08], [9.66, 3.57, 4.25], [7.36, 9.07, 6.62], [7.43, 7.44, 4.73], [8.07, 7.36, 2.21], [0.91, 6.85, 9.14], [1.73, 6.61, 2.16], [1.2, 5.3, 4.19], [3.04, 9.38, 5.34], [0.35, 2.28, 10.1], [7.92, 4.94, 1.42], [5.95, 6.57, 2.63], [3.1, 10.25, 1.74], [10.05, 1.2, 3.13], [9.5, 8.29, 8.79], [1.7, 1.79, 7.97], [2.85, 5.32, 8.06], [2.57, 5.68, 0.01], [1.4, 8.19, 7.0], [6.45, 3.26, 0.68], [3.73, 7.39, 6.65], [1.6, 3.63, 6.23], [2.15, 7.38, 4.61], [7.51, 5.65, 6.57], [2.48, 3.33, 9.92], [8.65, 9.8, 4.79], [4.09, 1.59, 8.82], [10.23, 7.69, 1.14], [7.55, 9.95, 8.85], [9.46, 3.73, 6.67], [0.53, 9.29, 5.06], [8.63, 6.59, 10.26], [5.41, 2.37, 6.82], [7.57, 1.22, 6.59], [7.46, 7.35, 8.28], [0.71, 4.12, 8.46], [9.48, 5.67, 5.3], [1.89, 4.3, 1.91], [1.34, 8.95, 2.85], [4.13, 4.3, 1.32], [5.97, 1.68, 4.47], [4.4, 3.58, 4.97], [8.77, 3.73, 9.8], [6.8, 2.15, 9.0], [0.46, 10.3, 1.02], [1.75, 1.95, 1.74]], "Fe": [[1.97, 0.63, 3.89], [9.61, 10.05, 7.18], [3.14, 5.39, 5.63], [3.3, 1.59, 5.71], [4.28, 9.46, 10.13], [1.64, 3.02, 3.94], [8.17, 9.24, 0.72], [4.75, 3.92, 9.34], [4.94, 6.43, 8.9], [9.24, 1.96, 8.22], [8.47, 1.63, 0.72], [9.89, 7.47, 3.88]], "P": [[8.4, 1.71, 4.61], [3.46, 8.2, 2.73], [6.49, 9.39, 4.16], [5.71, 0.44, 7.99], [5.94, 7.21, 6.47], [5.84, 5.53, 0.65], [9.63, 0.11, 9.53], [9.43, 9.4, 2.65], [7.35, 3.59, 7.48], [5.88, 1.8, 2.21], [3.42, 3.25, 7.47], [2.35, 0.95, 10.1], [1.54, 0.14, 6.6]]}}, "density": {"method": "The volume that VASP's r²SCAN gave after the learned potential's quench.", "known_error": "Against 31 measured amorphous metals it was 3% high on average, and its root-mean-square error in a change was 9%.", "g_per_cm3": 8.27}}